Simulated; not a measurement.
{"formula": "Ba2HoInSe5", "space_group": "Cmc2_1", "property": "surface energy and band edges", "of": {"face": "(0 2 1)", "terminations": ["half a plane of Se, with Se at 0.66 Å beneath it as cut", "half a plane of Se, with Se at 0.24 Å beneath it as cut"]}, "method": {"name": "r²SCAN+rVV10 on a slab", "program": "our DFT code"}, "notes": ["The cut leaves half of one plane on each side, and a face that ends in a whole plane can have very different values.", "The cut breaks 10.1 Ba–Se (3.31 to 3.82 Å), 2.9 Ho–Se (3.04 Å) and 2.9 In–Se (2.70 Å) bonds per nm², for the two new faces together.", "The slab's two sides differ, so its energy and stress are their means, and any pair of numbers is in the order of the terminations.", "The slab is bare and stoichiometric. A learned potential (PET-OMat) chose its cut.", "The remaining notes are on the crystal's structure and ground state.", "Ho is calculated as trivalent, with its 4f electrons held in the core, so their moment and levels are left out. Its PAW file is pslibrary's, regenerated with an added f projector that was set by agreement with VASP.", "The gap in r²SCAN+rVV10 is typically 20 to 30% too narrow, by our tests."], "caution": "Some of these results are doubtful; see the notes after them.", "values": {"mean_surface_energy_J_per_m2": null, "ionisation_energy_eV": null, "electron_affinity_eV": null}, "structure": {"cell": {"a": 4.256, "b": 18.779, "c": 13.309}, "sites": [["Ba", "4a", 0, 0.1175, 0], ["Ba", "4a", 0, 0.1329, 0.3686], ["Ho", "4a", 0, 0.2109, 0.6643], ["In", "4a", 0, 0.448, 0.2446], ["Se", "4a", 0, 0.0506, 0.6308], ["Se", "4a", 0, 0.2911, 0.0255], ["Se", "4a", 0, 0.3125, 0.3121], ["Se", "4a", 0, 0.356, 0.6815], ["Se", "4a", 0, 0.495, 0.9161]], "relaxed_in": "r²SCAN+rVV10", "starting_structure": "a calculated one from the Open Quantum Materials Database", "slab": {"atoms": 54, "thickness_A": 23.0, "surface_cell": {"a": 4.26, "b": 16.43, "gamma": 82.6}}}, "ground_state": {"method": "r²SCAN+rVV10", "program": "our DFT code", "energy_above_hull_meV_per_atom": 0, "magnetic_order_without_4f_moments": "none"}, "notes_on_the_results": {"notes": ["As cut, the slab has an electric field inside, from a polar cut or from charge that passes between its sides, and it wasn't relaxed. Another termination of this face needn't have one. Such a field tilts a slab's levels, and makes its energy depend on its thickness. So its figures are unreliable, and none is given as a value."], "on_the_method": {"known_error": "None applies, since it gives no value."}}, "run_times": {"this_property": ["The learned potential PET-OMat, first guess at the structure, which DFT may not use (18 atoms): 9 s on 4 vCPUs (Intel Xeon).", "The learned potential PET-OMat, screening and relaxations of candidate slabs, 4 runs (at most 128 atoms): from 53 s (1 face) to 5.5 min (14 faces) on 16 vCPUs, summing to 9.6 min.", "Our DFT code, r²SCAN+rVV10 relaxation in a fixed cell, 4 runs (cell with vacuum): from 45 s (36 atoms, 8 k-points, 7 steps) to 3.5 min (144 atoms, 2 k-points, 7 steps) on 16 vCPUs (AMD EPYC), summing to 8.6 min.", "Our DFT code, r²SCAN+rVV10 single point, 11 runs: from 41 s (36 atoms, 10 k-points, cell with vacuum) to 5.5 min (54 atoms, 52 k-points, cell with vacuum) on 16 vCPUs, summing to 25 min.", "Our DFT code, r²SCAN+rVV10 single point, 5 runs: from 35 s (18 atoms, 30 k-points) to 52 s (18 atoms, 40 k-points) on 4 vCPUs, summing to 3.6 min.", "Our DFT code, r²SCAN+rVV10 single point with band energies, 2 runs (cell with vacuum): 2.5 min (54 atoms, 10 k-points, bands at 21 k-points) and 19 min (144 atoms, 4 k-points, bands at 9 k-points) on 16 vCPUs.", "Our DFT code, r²SCAN+rVV10 single point with band energies, 2 runs (18 atoms, 20 k-points, bands at 1 k-point): 19 to 21 s each on 4 vCPUs (AMD EPYC).", "Our DFT code, HSE06 single point, 2 runs: 1.8 min (18 atoms, 20 k-points) and 27 min (90 atoms, 1 k-point, cell with vacuum) on 32 vCPUs (Intel Xeon).", "Our DFT code, HSE06 single point (36 atoms, 3 k-points, cell with vacuum): 11 min on 16 vCPUs (AMD EPYC).", "Together these used 36 vCPU-hours.", "These runs were for 4 cuts of its faces together."]}}